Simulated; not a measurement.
{"material": "amorphous SiO₂/largely crystalline HfO₂ with an oxide layer of 75% Sn and 25% C", "family": "dipole layers between amorphous silica and largely crystalline hafnia", "design": {"dopant": "C", "codopant": "Sn", "share": 75}, "added_cations_1e14_per_cm2": {"C": 1.81, "Sn": 5.44}, "method": "Learned potentials made this structure. NEP89 quenched the two films, and PET-MAD relaxed them, and then, with every mass set to 25 u, melted the middle of the stack at 5000 K, held it at 3200 K for 4.5 ps, cooled it to 1400 K in 9 ps and then to 100 K, and relaxed it. r²SCAN at 500 eV (PAW, Γ point, dipole correction) then relaxed it for up to 12 steps, towards 0.12 eV/Å. Atoms tagged 0 stayed where the potentials put them, and those tagged 2 moved as one body. The undoped stacks' and crystalline oxides' values were calculated beforehand in the DFT code, with the same PAW files. A threshold shift is the vacuum step of a blank, which is the same stack with a layer of HfO₂, less this stack's. In trials with C alone, no chain of bonds joined the silica to the hafnia in 12 of 16 cells. The shift of such a cell is that of two separate faces with the oxide between them, and not of a bonded gate stack. About half of the carbon was free CO₂.", "check_against_measurements": "This method missed its check: for six elements, differences between mean shifts were 0.32 V off, where 0.25 was allowed and predicting no change gives 0.44. That supports a large change's direction, and not its size. The other quantities are unchecked. No measured shift was compared for C. No measured shift was compared for Sn.", "limits": "There is no silicon channel, gate metal or fixed charge, and the layer was put at the interface by hand. The potentials have no explicit long-range electrostatics. PET-MAD's energies favour large dipoles more than r²SCAN's do, so it probably exaggerates differences between layers. The slab's free faces can set its gap. The melt's height is fixed by an assumed volume for each oxide, which the added thickness mostly repeats.", "note": "This is one small glass. Its step scatters from glass to glass by 0.6 to 1.2 V, depending on the layer, so only the mean of many is a prediction. A state's shares are as the DFT code divides it among the atoms, and another division would give other shares.", "zero_of_the_shifts": "The blank only adds HfO₂ to HfO₂, which should shift nothing, yet its vacuum step lies 0.26 ± 0.05 V from that of the stack with no layer, for an unknown cause. So the zero of these shifts is unsure by about that much, and those from the blank were mostly more negative than the measured ones. This layer's mean shift is negative from the blank and positive from the stack with no layer, so the calculation doesn't show which way it moves a threshold.", "threshold_shift_of_all_cells_V": {"mean": -0.036, "standard_error": 0.083, "cells": 109, "mean_from_the_stack_with_no_layer": 0.243}, "r2SCAN": {"vacuum_step_hafnia_less_silica_eV": -1.766, "slab_gap_eV": 2.796, "highest_filled_state_shares": {"O": 0.96, "Si": 0.0, "Hf": 0.04, "Sn": 0.0, "C": 0.0}, "lowest_empty_state_shares": {"O": 0.58, "Si": 0.01, "Hf": 0.05, "Sn": 0.35, "C": 0.0}, "threshold_shift_V": 0.149, "largest_force_left_eV_per_angstrom": 0.084, "dopants": {"C": {"effective_coordination_number": 2.49, "oxygen_bond_angstrom": 1.221, "share_of_its_oxygens_on_Si": 0.0, "share_of_its_oxygens_on_Hf": 0.4}, "Sn": {"effective_coordination_number": 4.62, "oxygen_bond_angstrom": 1.989, "share_of_its_oxygens_on_Si": 0.27, "share_of_its_oxygens_on_Hf": 0.59}}, "Si_O_Si_bridges": 45, "oxygens_on_one_Si": 6, "O_O_bonds": 0}, "structure_from_the_learned_potentials": {"cell_angstrom": [10.5, 10.5, 30.0], "elements": "O O O O Si O Si O O O O O Si O O Si Si Si O Si Si O O O Si O Si O O Si O O O Si O O O O O Si Si O O Si O O O O O Si Si O O O O O O Si Si O Si O O O Si Si O O Si O O Si O O Hf Hf O O O O O O O O O Hf Hf O Hf O Hf Hf Hf Hf O O Hf O Hf O O O O O O O O Hf Hf O Hf Hf Hf O O O Hf O O O O O O Hf O Hf O O O O O O Hf Hf O O O Hf O O O O Hf Hf Sn O O C O O O Sn Sn O O O Sn O Sn C O O O O O O Sn O", "tags": "101100001101111010111001000011101101111100010001011101000000111001010010112112121122211212111222212212111212222211222221211211111212212111122212111111111111111111111111", "positions_angstrom": [[4.27, 7.172, 10.896], [8.443, 6.073, 7.992], [3.424, 1.99, 10.798], [5.191, 9.707, 11.66], [9.724, 2.888, 8.473], [2.887, 0.908, 8.177], [4.263, 3.494, 7.145], [10.034, 6.24, 5.982], [0.476, 9.562, 10.295], [1.244, 0.301, 12.596], [4.219, 4.968, 6.478], [9.697, 6.479, 10.567], [3.832, 1.689, 9.275], [3.109, 4.733, 10.531], [0.528, 2.779, 13.745], [7.697, 0.242, 6.003], [0.539, 1.785, 12.435], [8.454, 5.959, 6.358], [6.958, 1.338, 11.411], [0.392, 4.426, 13.91], [2.747, 3.372, 11.366], [3.634, 6.554, 8.34], [2.22, 6.694, 6.176], [9.549, 1.266, 12.083], [1.938, 1.7, 7.091], [7.77, 4.581, 5.768], [6.352, 8.117, 6.262], [4.83, 7.526, 6.118], [7.491, 5.16, 10.172], [6.01, 0.212, 10.724], [5.747, 3.824, 11.865], [3.028, 2.708, 6.389], [8.92, 8.686, 8.944], [8.922, 5.551, 9.455], [8.655, 2.882, 7.286], [8.994, 2.019, 9.666], [3.934, 8.339, 13.405], [3.221, 3.501, 12.899], [1.18, 2.808, 11.325], [8.437, 2.009, 11.194], [7.491, 9.409, 8.646], [9.236, 10.458, 5.559], [0.541, 7.594, 8.076], [1.235, 9.421, 11.705], [6.641, 9.567, 5.53], [3.904, 3.24, 8.738], [10.012, 4.357, 9.108], [7.045, 9.682, 10.113], [6.643, 8.289, 7.845], [3.229, 6.274, 9.97], [7.159, 4.586, 11.666], [2.752, 9.237, 11.242], [7.672, 0.173, 7.637], [0.598, 8.037, 12.345], [0.144, 10.117, 7.844], [0.609, 8.67, 5.675], [5.844, 3.1, 6.974], [0.024, 8.908, 8.924], [0.727, 7.261, 6.476], [7.322, 1.73, 5.45], [0.531, 6.607, 11.502], [1.727, 6.755, 10.402], [0.605, 5.364, 12.568], [1.306, 0.767, 5.919], [0.179, 10.134, 6.214], [4.085, 8.538, 11.798], [0.671, 2.4, 7.892], [7.314, 5.712, 12.833], [3.73, 6.478, 6.742], [7.495, 7.1, 5.716], [5.186, 0.823, 9.458], [7.357, 3.101, 6.357], [0.017, 5.459, 20.948], [10.312, 3.518, 18.833], [7.431, 7.152, 24.121], [0.917, 3.626, 20.406], [7.962, 0.566, 15.882], [8.579, 1.903, 24.549], [1.516, 4.882, 15.004], [8.905, 3.654, 22.736], [10.24, 1.786, 20.849], [0.105, 0.033, 18.623], [3.329, 5.399, 24.547], [0.931, 3.65, 22.544], [0.892, 8.902, 24.502], [1.178, 0.202, 20.428], [5.785, 3.641, 16.878], [8.58, 8.901, 24.55], [6.418, 3.732, 20.332], [6.18, 3.655, 22.537], [3.9, 5.581, 19.035], [4.025, 1.606, 18.902], [0.907, 7.223, 20.322], [7.431, 3.653, 24.123], [3.335, 8.906, 24.546], [6.138, 8.904, 24.491], [4.771, 8.905, 23.016], [10.258, 8.991, 20.863], [10.022, 8.903, 23.027], [3.334, 1.903, 24.545], [7.478, 5.412, 20.309], [3.65, 3.653, 22.728], [5.248, 10.256, 18.904], [7.606, 8.78, 20.377], [2.295, 1.905, 20.112], [3.655, 7.153, 22.736], [10.223, 7.443, 18.786], [4.77, 1.905, 23.016], [7.434, 0.151, 24.123], [0.89, 1.904, 24.504], [10.022, 1.904, 23.028], [2.184, 3.651, 24.126], [6.57, 0.176, 20.493], [10.129, 0.072, 15.858], [8.903, 7.156, 22.731], [6.134, 5.404, 24.493], [2.184, 7.153, 24.127], [6.181, 7.151, 22.535], [0.933, 7.156, 22.542], [2.302, 2.206, 17.266], [3.654, 0.155, 22.729], [2.591, 7.194, 19.023], [5.024, 1.679, 20.699], [2.189, 0.152, 24.128], [4.848, 3.619, 18.909], [6.475, 7.078, 20.493], [5.266, 9.378, 15.952], [2.277, 9.017, 20.719], [5.185, 7.271, 18.932], [0.886, 5.407, 24.495], [4.974, 5.425, 20.857], [8.576, 5.405, 24.546], [4.768, 5.402, 23.018], [6.521, 10.237, 17.136], [6.138, 1.906, 24.49], [5.098, 8.906, 20.983], [7.911, 9.108, 13.411], [8.875, 2.214, 19.016], [7.865, 0.381, 18.842], [8.907, 0.153, 22.737], [0.933, 0.152, 22.547], [6.182, 0.152, 22.536], [9.055, 9.0, 18.934], [10.018, 5.406, 23.022], [2.626, 3.798, 16.104], [7.564, 2.063, 20.688], [9.436, 1.857, 16.952], [9.155, 0.844, 16.23], [9.514, 4.709, 14.65], [8.359, 3.485, 11.858], [3.884, 4.976, 17.095], [5.038, 2.867, 13.5], [1.356, 0.403, 17.003], [4.317, 3.205, 15.371], [2.748, 10.384, 18.502], [7.731, 8.709, 17.517], [3.804, 8.783, 19.407], [2.287, 10.086, 15.499], [4.01, 9.934, 14.586], [8.121, 8.232, 14.121], [2.355, 4.773, 19.811], [6.783, 5.29, 16.376], [4.75, 0.942, 13.623], [7.316, 3.334, 18.427], [5.392, 1.624, 17.291], [8.332, 7.354, 14.864], [7.629, 5.029, 14.656], [6.668, 3.249, 14.715]]}, "structure_after_r2SCAN": {"cell_angstrom": [10.5, 10.5, 30.0], "elements": "O O O O Si O Si O O O O O Si O O Si Si Si O Si Si O O O Si O Si O O Si O O O Si O O O O O Si Si O O Si O O O O O Si Si O O O O O O Si Si O Si O O O Si Si O O Si O O Si O O Hf Hf O O O O O O O O O Hf Hf O Hf O Hf Hf Hf Hf O O Hf O Hf O O O O O O O O Hf Hf O Hf Hf Hf O O O Hf O O O O O O Hf O Hf O O O O O O Hf Hf O O O Hf O O O O Hf Hf Sn O O C O O O Sn Sn O O O Sn O Sn C O O O O O O Sn O", "tags": "101100001101111010111001000011101101111100010001011101000000111001010010112112121122211212111222212212111212222211222221211211111212212111122212111111111111111111111111", "positions_angstrom": [[4.284, 7.204, 10.882], [8.443, 6.073, 7.992], [3.41, 1.996, 10.786], [5.159, 9.793, 11.616], [9.724, 2.888, 8.473], [2.887, 0.908, 8.177], [4.263, 3.494, 7.145], [10.034, 6.24, 5.982], [0.552, 9.562, 10.271], [1.176, 0.35, 12.594], [4.219, 4.968, 6.478], [9.707, 6.526, 10.514], [3.824, 1.696, 9.267], [3.097, 4.753, 10.523], [0.537, 2.872, 13.743], [7.697, 0.242, 6.003], [0.511, 1.849, 12.45], [8.454, 5.959, 6.358], [6.932, 1.434, 11.369], [0.408, 4.52, 13.863], [2.741, 3.384, 11.355], [3.634, 6.554, 8.34], [2.22, 6.694, 6.176], [9.503, 1.368, 12.128], [1.938, 1.7, 7.091], [7.77, 4.581, 5.768], [6.352, 8.117, 6.262], [4.83, 7.526, 6.118], [7.494, 5.218, 10.119], [6.017, 0.278, 10.69], [5.752, 4.023, 11.861], [3.028, 2.708, 6.389], [8.921, 8.698, 8.972], [8.942, 5.566, 9.433], [8.655, 2.882, 7.286], [9.001, 2.042, 9.679], [4.21, 8.342, 13.437], [3.244, 3.504, 12.879], [1.171, 2.84, 11.322], [8.418, 2.091, 11.195], [7.491, 9.409, 8.646], [9.236, 10.458, 5.559], [0.541, 7.594, 8.076], [1.199, 9.451, 11.741], [6.641, 9.567, 5.53], [3.904, 3.24, 8.738], [10.012, 4.357, 9.108], [7.052, 9.729, 10.111], [6.643, 8.289, 7.845], [3.232, 6.295, 9.966], [7.187, 4.715, 11.625], [2.742, 9.215, 11.444], [7.672, 0.173, 7.637], [0.516, 8.071, 12.341], [0.144, 10.117, 7.844], [0.609, 8.67, 5.675], [5.844, 3.1, 6.974], [0.024, 8.908, 8.924], [0.727, 7.261, 6.476], [7.322, 1.73, 5.45], [0.517, 6.659, 11.468], [1.748, 6.812, 10.415], [0.583, 5.394, 12.489], [1.306, 0.767, 5.919], [0.179, 10.134, 6.214], [4.143, 8.546, 11.818], [0.671, 2.4, 7.892], [7.414, 5.904, 12.719], [3.73, 6.478, 6.742], [7.495, 7.1, 5.716], [5.193, 0.861, 9.419], [7.357, 3.101, 6.357], [0.17, 5.76, 20.794], [10.597, 3.907, 18.662], [7.691, 7.482, 23.942], [1.185, 3.987, 20.244], [8.285, 0.934, 15.714], [8.839, 2.232, 24.37], [1.573, 5.077, 14.862], [9.165, 3.984, 22.557], [10.508, 2.138, 20.647], [0.468, 0.232, 18.417], [3.588, 5.728, 24.367], [1.191, 3.979, 22.364], [1.152, 9.232, 24.322], [1.451, 0.515, 20.265], [5.921, 3.972, 16.74], [8.84, 9.23, 24.37], [6.627, 4.082, 20.167], [6.439, 3.984, 22.357], [4.088, 5.965, 18.89], [4.306, 1.93, 18.75], [1.23, 7.437, 20.139], [7.691, 3.982, 23.943], [3.594, 9.236, 24.366], [6.398, 9.234, 24.311], [5.03, 9.234, 22.836], [10.54, 9.344, 20.686], [10.282, 9.233, 22.848], [3.594, 2.233, 24.366], [7.714, 5.736, 20.143], [3.91, 3.982, 22.549], [5.596, 10.577, 18.738], [7.879, 9.099, 20.194], [2.557, 2.288, 19.934], [3.915, 7.483, 22.557], [10.501, 7.695, 18.66], [5.03, 2.234, 22.836], [7.694, 0.481, 23.943], [1.15, 2.234, 24.324], [10.282, 2.233, 22.849], [2.444, 3.981, 23.946], [6.891, 0.514, 20.328], [10.469, 0.519, 15.645], [9.163, 7.485, 22.551], [6.394, 5.733, 24.314], [2.444, 7.482, 23.947], [6.441, 7.481, 22.355], [1.193, 7.485, 22.363], [2.507, 2.484, 17.123], [3.914, 0.485, 22.55], [2.858, 7.624, 18.734], [5.299, 2.002, 20.527], [2.448, 0.482, 23.948], [5.002, 3.972, 18.762], [6.741, 7.415, 20.323], [5.634, 9.63, 15.839], [2.581, 9.362, 20.538], [5.433, 7.569, 18.76], [1.146, 5.737, 24.315], [5.213, 5.759, 20.68], [8.836, 5.735, 24.366], [5.028, 5.732, 22.838], [6.87, 10.577, 16.977], [6.398, 2.235, 24.31], [5.369, 9.229, 20.801], [8.012, 9.343, 13.209], [9.106, 2.635, 18.846], [8.222, 0.736, 18.703], [9.167, 0.482, 22.557], [1.192, 0.481, 22.367], [6.442, 0.482, 22.357], [9.397, 9.297, 18.79], [10.278, 5.736, 22.842], [2.717, 4.102, 16.003], [7.818, 2.437, 20.516], [9.716, 2.212, 16.847], [9.472, 1.236, 16.068], [9.562, 4.832, 14.649], [8.345, 3.578, 11.838], [3.92, 5.301, 16.994], [5.114, 3.036, 13.468], [1.674, 0.658, 16.824], [4.411, 3.512, 15.288], [3.092, 10.736, 18.325], [8.07, 9.063, 17.353], [4.101, 9.136, 19.213], [2.616, 10.243, 15.403], [4.323, 10.025, 14.481], [8.268, 8.473, 13.917], [2.487, 5.468, 19.879], [6.84, 5.665, 16.232], [5.017, 1.1, 13.596], [7.502, 3.696, 18.256], [5.662, 1.956, 17.144], [8.536, 7.601, 14.651], [7.722, 5.309, 14.557], [6.756, 3.535, 14.657]]}, "run_times": ["melt and quench of 2 cells with the learned potential PET-MAD, 64 runs (168 atoms): 2,251 to 5,944 s each on 4 vCPUs (AMD EPYC, Intel Xeon).", "r²SCAN relaxation, 119 runs (168 atoms): 182 to 920 s each on 16 vCPUs (AMD EPYC, Intel Xeon).", "HSE06 single point, 4 runs (168 atoms): 528 to 928 s each on 16 vCPUs (AMD EPYC, Intel Xeon)."]}